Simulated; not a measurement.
{"formula": "TlMgAsO4·6H2O", "space_group": "Pmn2_1", "property": "effective masses", "method": {"name": "r²SCAN+rVV10 without spin–orbit coupling or phonons, as the bare bands' conductivity masses, averaged over each edge's carriers at 300 K", "program": "The DFT code and BoltzTraP2 26.3.1"}, "notes": ["The layers lie in the ac plane.", "A carrier's mass is the harmonic mean over directions.", "The distance to the next band is the least at one k-point, among the states within 0.1 eV of the edge.", "Spin–orbit coupling on its heavy atoms can change the masses markedly.", "Coordinates of k are in the reciprocal axes of the conventional cell.", "The remaining notes are on the crystal's structure and ground state.", "The gap in r²SCAN+rVV10 is typically 20 to 30% too narrow, by our tests.", "With spin–orbit coupling a gap in r²SCAN+rVV10 is usually too narrow, so it needn't be nearer the real one than the gap without."], "caution": "Some of these results are doubtful; see the notes after them.", "structure": {"cell": {"a": 6.921, "b": 6.157, "c": 11.236}, "sites": [["Tl", "2a", 0, 0.1324, -0.0014], ["Mg", "2a", 0, 0.1169, 0.6564], ["H", "2a", 0, 0.6674, 0.6252], ["H", "2a", 0, 0.7771, 0.4967], ["H", "4b", 0.1148, 0.4952, 0.7736], ["H", "4b", 0.1774, 0.6901, 0.0835], ["H", "4b", 0.1799, 0.8934, 0.3052], ["H", "4b", 0.204, 0.2812, 0.465], ["H", "4b", 0.2417, 0.8669, 0.7891], ["As", "2a", 0, 0.5115, 0.2854], ["O", "2a", 0, 0.4312, 0.7324], ["O", "2a", 0, 0.5431, 0.1366], ["O", "2a", 0, 0.7589, 0.3524], ["O", "2a", 0, 0.8068, 0.5839], ["O", "4b", 0.2013, 0.3791, 0.33], ["O", "4b", 0.2042, 0.0216, 0.7792], ["O", "4b", 0.2234, 0.2149, 0.5449]], "relaxed_in": "r²SCAN+rVV10", "starting_structure": "a calculated one from the Materials Project"}, "values": {"electron_mass_mₑ": 1.3, "electron_masses_by_direction_mₑ": {"along a": 0.95, "along c": 1.6, "along b": 1.7}, "electron_mass_within_layers_mₑ": 1.2, "electron_density_of_states_mass_mₑ": 1.7, "effective_density_of_conduction_states_at_300_K_per_cm3": 5.4e+19, "conduction_bottom_at": "zone-boundary point k = (0, 0.5, 0)", "distance_to_the_next_conduction_band_eV": 0.22, "hole_mass_mₑ": 9.5, "hole_masses_by_direction_mₑ": {"along c": 5.7, "along a": 9.4, "along b": 31}, "hole_mass_within_layers_mₑ": 7.1, "hole_density_of_states_mass_mₑ": 13, "effective_density_of_valence_states_at_300_K_per_cm3": 1.2e+21, "valence_top_at": "near k = (0.23, 0.5, 0)", "distance_to_the_next_valence_band_eV": 0.0}, "ground_state": {"method": "r²SCAN+rVV10", "program": "dft", "energy_above_hull_meV_per_atom": 0, "magnetic_order": "none"}, "notes_on_the_results": {"notes": ["The valence band comes within 0.02 eV of its top at the zone-boundary point k = (0, 0.5, 0) too."], "on_the_method": {"known_error": "We have no test on bands as narrow as its holes', whose masses depend strongly on the functional, and whose real carriers often hop as small polarons."}}, "run_times": {"this_property": ["r²SCAN+rVV10 single point with band energies, 7 runs (50 atoms, 24 k-points): from 12 s (bands at 1 k-point) to 1.7 min (bands at 320 k-points) on 16 vCPUs (AMD EPYC), summing to 6.5 min.", "BoltzTraP2, band interpolation and Boltzmann transport (50 atoms, 8 bands, 489 irreducible k-points): 10 s on 4 vCPUs (Intel Xeon).", "Together these used 1.7 vCPU-hours."]}}